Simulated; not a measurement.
{"molecule": "PI2", "what": "The cross section and rate for the ionisation of phosphorus diiodide by electrons, with its polarisability, in the gas", "formula": "I2P", "about": "Each species is calculated as one molecule in vacuum, in its lowest form found. Molecules are chosen to fill series, and some have never been made.", "series": ["The ions of MI2, in the gas", "The ions of PX2, in the gas", "The ions of PH₂₋ₙIₙ, in the gas", "The ions of PIₙ, in the gas"], "method": {"structure": "The lowest form found of the neutral, a doublet, from starts that the learned potential OrbMol-v2 proposed. It was relaxed in ωB97X-D3(BJ), in PySCF.", "cross_section": "The binary-encounter-Bethe (BEB) model of Kim and Rudd (Phys. Rev. A 50, 3954), a formula with no fitted constant, on the binding and kinetic energies of Hartree–Fock orbitals from PySCF 2.15.1. Those are in def2-TZVP. The level with the largest share (87%) of the orbital that ωB97X-D3(BJ)'s ion lacks is moved to ωB97M-V's vertical ionisation energy, as is any that lies above that, and the others keep Hartree–Fock's energies, which are often too deep. The rates depend strongly on those levels, so they're rougher than the peak. It's the total over all the ions that a collision gives, but leaves out excitation followed by autoionisation. Orbitals of like energies are listed together. Atoms beyond Ne have that basis uncontracted, and SBKJC core potentials, after Huo and Kim (Chem. Phys. Lett. 319, 576). Ionisation from those cores is left out.", "on_G₀W₀'s_levels": "The same sum, on ωB97X-D3(BJ)'s orbitals in that basis, with their binding energies from PySCF's G₀W₀ (density-fitted, by analytic continuation), and with no level moved. Each estimates a band of the photoelectron spectrum, without spin–orbit coupling, though beyond about 20 eV a real band often breaks up into satellites. Levels that DFT puts deeper than 40 eV only keep DFT's energies, and are marked so. A level's make-up is Löwdin's, in the free atoms' orbitals. Each spin has levels of its own, which only roughly stand for the ion's multiplets.", "dipole_and_polarisability": "ωB97M-V without its VV10 term, in PySCF, with all electrons in x2c-TZVPPall and diffuse functions. The polarisability is the electronic part alone, from the dipole in small static fields."}, "checks_against_measurements": ["On 13 measured peak cross sections of main-group molecules (etchants, CO2 and halides of Si, Ga, Ge and Sn), BEB on Hartree–Fock's levels is off by a mean of 1.54 Å² (20.6%), and it misses the limits that were set beforehand (20% in values, 50% in their differences, and 85% of those with the right sign). Its mean signed error is -9.8%, and its largest is 3.71 Å². Its differences between related molecules are 38% off, and 10 of the 11 that are clearly not zero have the right sign. On those 13, BEB on G₀W₀'s levels is off by 22.7%, and misses the limits too. On 7 more (alcohols, oxides of nitrogen and C2H2), which are too few to judge, the two are off by 12.5% and 20.6%, or 16.1% and 19.5% with a rough value for SiMe4.", "The rates, and the cross sections away from the peak, aren't checked.", "On 240 measured photoelectron bands up to 20 eV, of 50 small closed-shell molecules with no metal (matched in order), G₀W₀ is off by a mean of 0.24 eV (1.6%) and at most 1.0 eV, which passes the limit of 3% that was set beforehand. On 58 measured first bands of closed shells, many with heavy atoms, G₀W₀ is off by a mean of 0.15 eV (1.3%) and at most 0.5 eV, which passes the limit of 3% that was set beforehand. Radicals' aren't checked.", "On 16 measured polarisabilities (of hydrides, halides, three metallocenes and OsO4), ωB97M-V is off by a mean of 0.31 Å³ (3.6%), which passes the limit of 6% that was set beforehand, as do its trends. It had no case like this one, so this counts as unchecked."], "vertical_ionisation_energy_eV": {"ωB97M-V": 8.18, "PBE0-D3(BJ)": 8.19, "r²SCAN-D4": 8.11, "B2GP-PLYP-D3(BJ)": 8.05, "CCSD(T)": 8.06}, "Hartree–Fock_orbitals_[binding_eV,kinetic_eV,electrons]": [[9.1, 16.3, 1, "moved to the ionisation energy"], [10.0, 14.6, 3], [10.3, 13.3, 1], [10.3, 14.8, 1], [10.8, 13.4, 1], [11.2, 11.8, 1], [12.5, 12.4, 2], [13.2, 12.8, 1], [13.2, 14.5, 2], [18.9, 11.8, 1], [20.6, 12.2, 1], [24.6, 10.7, 2], [26.2, 8.6, 1], [26.9, 8.3, 1]], "BEB_cross_section_Å²": {"10 eV": 0.289, "12 eV": 1.65, "15 eV": 4.33, "20 eV": 7.94, "30 eV": 11.9, "50 eV": 14.0, "70 eV": 13.7, "100 eV": 12.4, "200 eV": 8.95, "500 eV": 4.87, "1000 eV": 2.86}, "its_peak": {"eV": 54, "Å²": 14.0}, "BEB_rate_coefficient_for_Maxwellian_electrons_m³_per_s": {"kT = 2 eV": {"value": 8.2e-16, "with_the_methods'_highest_and_lowest_ionisation_energies": [8.2e-16, 8.4e-16]}, "kT = 3 eV": {"value": 5.6e-15, "with_the_methods'_highest_and_lowest_ionisation_energies": [5.6e-15, 5.7e-15]}, "kT = 5 eV": {"value": 3e-14, "with_the_methods'_highest_and_lowest_ionisation_energies": [3e-14, 3e-14]}, "kT = 10 eV": {"value": 1.3e-13, "with_the_methods'_highest_and_lowest_ionisation_energies": [1.3e-13, 1.3e-13]}}, "on_G₀W₀'s_levels": {"G₀W₀_levels_[binding_eV,kinetic_eV,electrons,make-up]": [[8.4, 16.7, 1, "53% P 3p, 47% I 5p"], [9.7, 14.8, 3, "89% I 5p"], [9.9, 13.5, 1, "99% I 5p"], [10.0, 14.9, 1, "75% I 5p"], [10.3, 13.6, 1, "100% I 5p"], [11.0, 11.8, 1, "80% I 5p"], [11.9, 12.5, 3, "57% I 5p, 36% P 3p"], [12.7, 14.5, 2, "63% I 5p, 29% P 3p"], [17.4, 12.0, 1, "50% P 3s, 28% I 5s"], [18.2, 12.2, 1, "49% P 3s, 33% I 5s"], [21.5, 10.9, 2, "88% I 5s"], [22.9, 8.6, 2, "63% I 5s, 26% P 3s"]], "BEB_cross_section_Å²": {"10 eV": 0.32, "12 eV": 1.91, "15 eV": 4.95, "20 eV": 8.79, "30 eV": 13.1, "50 eV": 15.2, "70 eV": 14.8, "100 eV": 13.4, "200 eV": 9.56, "500 eV": 5.18, "1000 eV": 3.03}, "its_peak": {"eV": 52, "Å²": 15.2}, "BEB_rate_coefficient_for_Maxwellian_electrons_m³_per_s": {"kT = 2 eV": 9.2e-16, "kT = 3 eV": 6.3e-15, "kT = 5 eV": 3.4e-14, "kT = 10 eV": 1.4e-13}, "agreement": "Its first level, at 8.43 eV, is 2% above ωB97M-V's vertical ionisation energy without its spin–orbit shift. Its peak is 9% above that on Hartree–Fock's levels, and its rate at kT = 3 eV is 13% above theirs."}, "in_ωB97M-V": {"dipole_moment_D": 0.11, "mean_polarisability_Å³": 14.8}, "atoms_in_ωB97X-D3(BJ)_Å": "P 0.000 0.000 0.000; I -0.734 -0.360 2.242; I 1.983 -1.325 -0.098", "run_times": ["ωB97X-D3(BJ) relaxations of a neutral species, with its vibrations, and its single points in four functionals and with spin–orbit coupling, and its ions at that structure, its Hartree–Fock orbitals and its dipole in small fields, in PySCF (3 atoms): 305 s on 4 vCPUs (AMD EPYC).", "ωB97X-D3(BJ) single points of a neutral and its cation, with the neutral's Hartree–Fock orbitals and G0W0 levels, in PySCF (3 atoms): 48 s on 4 vCPUs (AMD EPYC)."]}